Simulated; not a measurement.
{"formula": "RbTlOsCl6", "space_group": "C2", "property": "Bader charges", "method": {"name": "r²SCAN+rVV10, with Bader's analysis of the density", "program": "our DFT code", "known_error": "In our tests on over 100 crystals, our DFT code's and VASP's mean charges of an element differed by 0.01 e in the median, and by about 0.3 e at most, in perchlorates, where our DFT code's match a calculation with all the electrons."}, "notes": ["Sites are numbered by element in the order of the structure's list, and are given only where an element's atoms differ by 0.05 e or more.", "A Bader charge is not an oxidation state: in a salt it's usually smaller, and in an alloy it also counts how the atoms share the space.", "Our own script averages the atoms' charges, and gives any maximum of the density on a bond between two like atoms of a non-metal or metalloid to those atoms.", "The values leave out spin–orbit coupling.", "The remaining notes are on the crystal's structure and ground state.", "Without a U, the gap in r²SCAN+rVV10 of a compound with moments on an open d shell can be several times too narrow.", "The magnetic orders were compared without spin–orbit coupling, which is strong on Os, and can change which is lowest.", "r²SCAN+rVV10 can choose the wrong magnetic order, or give one to a crystal that really has none."], "caution": "The crystal's structure or ground state is in some doubt; see the notes after the results.", "values": {"mean_charges_e": {"Rb": 0.88, "Tl": 0.76, "Os": 1.53, "Cl": -0.53}, "charges_of_unlike_sites_e": {"Cl1": -0.5, "Cl2": -0.56, "Cl3": -0.49, "Cl4": -0.55, "Cl5": -0.53, "Cl6": -0.54}, "mean_basin_volumes_Å3": {"Rb": 28.1, "Tl": 32.9, "Os": 13.8, "Cl": 30.5}}, "structure": {"cell": {"a": 14.577, "b": 11.789, "c": 7.179, "beta": 118.46}, "sites": [["Rb", "2a", 0, 0, 0], ["Rb", "2b", 0, 0.3503, 0.5], ["Tl", "4c", 0.1797, 0.6374, 0.1038], ["Os", "4c", 0.2373, 0.2718, 0.3024], ["Cl", "4c", 0.1134, 0.4109, 0.2287], ["Cl", "4c", 0.136, 0.2027, 0.9518], ["Cl", "4c", 0.1427, 0.6286, 0.6224], ["Cl", "4c", 0.1466, 0.1541, 0.4296], ["Cl", "4c", 0.1671, 0.843, 0.3545], ["Cl", "4c", 0.1759, 0.8917, 0.8243]], "relaxed_in": "r²SCAN+rVV10", "starting_structure": "a calculated one from the Alexandria database"}, "ground_state": {"method": "r²SCAN+rVV10", "program": "our DFT code", "energy_above_hull_meV_per_atom": 95, "magnetic_order": "antiferromagnetic"}, "notes_on_the_results": {"notes": ["The basins leave out 5% of the cell, where the density is under 0.001 electrons per bohr³.", "The remaining notes are on the crystal's structure and ground state.", "The crystal's relaxation began in space group P312 with 9 atoms in the primitive cell, and didn't keep that symmetry.", "The ground state's band edges weren't searched for again with spin–orbit coupling, so its gap with that may be too wide."]}, "run_times": {"this_property": ["Our DFT code, r²SCAN+rVV10 single point with Bader charges (36 atoms, 48 k-points, spin-polarised): 4.2 min on 16 vCPUs (Intel Xeon)."]}}